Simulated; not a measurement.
{"formula": "La4Zn3", "space_group": "R-3m", "property": "optical response and colour of a metal", "method": {"name": "r²SCAN", "program": "dft", "known_error": "In our tests on 21 metals, its reflectance near 633 nm missed the measured one by 4 percentage points in the median, but by 19 to 28 in copper, TiN and AuAl₂, and in an earlier test by 38 in VN."}, "notes": ["The spectrum is that of independent particles, without local fields or spin–orbit coupling. The free electrons' damping isn't calculated, but taken as 0.1 eV. The transitions between bands are smeared by 0.1 eV, and their lifetimes, which would smooth peaks and dips, are left out.", "A reflectance is a flat surface's at normal incidence, and the colour is that of its mirror reflection in daylight. They and ε are means over polarisations. The film is free-standing and has that mean ε, and the sunlight is AM1.5G. The sphere is far smaller than the wavelength, and a value for a range is a mean over photon energy. The dip is the lowest clear local minimum from 390 to 750 nm, and its place is only rough.", "r²SCAN misplaces the f levels of La, so the transitions from or to them are unreliable.", "The lowest plasmon is taken as the first energy at which ε₁ rises through zero with an ε₂ under 2, or under 5 if that zero is sharp. The strongest peak of energy loss can lie far higher. Over 8 eV ε₁ often grazes zero, so the plasmon can be many eV wide, and another zero could have counted. Its energy hasn't been tested against measurement."], "structure": {"cell": {"a": 5.259, "c": 25.366}, "sites": [["La", "6c", 0, 0, 0.1278], ["La", "6c", 0, 0, 0.3797], ["Zn", "3a", 0, 0, 0], ["Zn", "6c", 0, 0, 0.2531]], "relaxed_in": "r²SCAN", "starting_structure": "a calculated one from the Alexandria database"}, "values": {"unscreened_plasma_energy_of_free_electrons_eV": 3.14, "polarisation_of_plasmon_and_onset": "none, as they are those of the mean ε", "lowest_plasmon_eV": 11.67, "interband_onset_eV": null, "reflectance_percent": {"450 nm": 63, "550 nm": 58, "633 nm": 58, "650 nm": 58}, "permittivity_at_633_nm": {"ε1": -4.2, "ε2": 19}, "dip_in_reflectance": {"wavelength_nm": 640, "reflectance_percent": 58}, "interband_ε2": {"0.5 eV": 76, "0.75 eV": 42, "1 eV": 26, "1.25 eV": 24, "1.5 eV": 25, "2 eV": 19, "3 eV": 8.1, "5 eV": 4.5}, "plasmonic_quality_−ε1/ε2_at_633_nm": 0.22, "colour_CIELAB": {"L*": 81, "a*": 0, "b*": -3, "C*": 3}, "sunlight_absorbed_by_an_opaque_piece_percent": 38, "daylight_through_a_10_nm_film_percent": 24, "width_of_hyperbolic_range_eV": 0.0, "absorption_of_a_small_sphere_in_water_um2_per_um3": {"400 to 700 nm": 19, "700 to 1350 nm": 5.8}, "mean_interband_ε2_from_800_to_2500_nm": 34}, "ground_state": {"method": "r²SCAN", "program": "dft", "energy_above_hull_meV_per_atom": 75, "magnetic_order": "none"}, "notes_on_the_results": {"notes": ["The free electrons' plasma energy is 3.14 eV (3.2 across c and 3.1 along c). With the transitions between bands, the lowest plasmon lies at 11.67 eV, where the mean ε₁ rises through zero and ε₂, with the free electrons' part, is 0.38.", "Up to 8 eV, the mean ε₂ of the transitions between bands has a local peak of 7.9 at 4.3 eV. It is already over 1 at 0.3 eV, the lowest energy that is looked at, so no onset is given. A clear window, in which it stays under 1 just above the plasmon, is looked for only where the plasmon lies under 5 eV.", "Between 0.5 and 5 eV, a small sphere of it in water absorbs with its most prominent peak at 4.94 eV, where its cross-section for each volume is 110 μm² per μm³ and ε is −2.3 + 4.1i for the polarisation that absorbs most. The sphere's plasmon needs ε₁ near −3.5 and a small ε₂."]}, "run_times": {"this_property": ["r²SCAN single point with independent-particle optics (7 atoms, 320 k-points, 145 bands, k·p interpolation between the k-points): 75 s on 4 vCPUs (AMD EPYC)."]}}